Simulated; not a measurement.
{"formula": "InSbO4", "space_group": "P2_1/c", "property": "point defect", "of": {"defect": "interstitial H"}, "method": {"name": "HSE06 supercell at one k-point, with the atoms held where r²SCAN left them after a search in PBEsol, and corrected for its size", "program": "VASP 6.6.1, with our DFT code for the band gap and the permittivities, and pydefect 0.10.1 for the correction", "known_error": "Hydrogen's levels were 0.09 eV from measured ones on average in eight semiconductors."}, "notes": ["Charges from +1 to −1 were calculated, in a supercell of 72 atoms whose images lie 9.6 Å apart. There, at one mean-value k-point, away from Γ, VASP relaxed eleven defect structures with PBEsol, and then, with r²SCAN, the best at each charge that the defect held. A relaxation stops, often at its first step in the second functional, once it is predicted to gain under 4 meV more in the first or 8 meV in the second, and that gain is counted. One that runs out of steps may have up to 50 meV left. The size correction (after Kumagai and Oba) uses a static permittivity of 9.8 to 13.0 by axis.", "Only its likeliest places were calculated, so a lower one may have been missed. Only the nearest neighbours are listed, so longer bonds may be left out.", "The remaining notes are on the crystal's structure and ground state.", "The gap of an oxide of Zn, Cd, In or tetravalent Sn in r²SCAN is often half the real one."], "caution": "Some of these results are doubtful; see the notes after them.", "structure": {"cell": {"a": 5.754, "b": 4.802, "c": 5.691, "beta": 111.22}, "sites": [["In", "2a", 0, 0, 0], ["Sb", "2d", 0.5, 0, 0.5], ["O", "4e", 0.1712, 0.1714, 0.3686], ["O", "4e", 0.3631, 0.7141, 0.6737]], "relaxed_in": "r²SCAN", "starting_structure": "a calculated one from the Alexandria database"}, "values": {"host_band_gap_eV": 2.74, "stable_charges": [1, 0], "transition_levels": [{"charges": "+1/0", "above_valence_band_eV": 2.71, "below_conduction_band_eV": 0.02, "kind": "shallow donor"}]}, "ground_state": {"method": "r²SCAN", "program": "our DFT code", "energy_above_hull_meV_per_atom": 0, "magnetic_order": "none"}, "notes_on_the_results": {"notes": ["VASP then ran HSE06 on two of the defect's structures and on the perfect cell, with the atoms held. Those are the states that were stable in r²SCAN or might become so, and the hybrid hasn't tested any other charge. The valence-band top is the perfect cell's highest level, moved by r²SCAN's step from its k-point to the true top, and the gap of 2.7 eV is HSE06's by our DFT code. These values leave out spin–orbit coupling, which hardly changes the ground state's gap.", "As the Fermi level rises through the gap, the defect's charge goes from +1 to 0. (+1/0) is shallow: no deeper state of its electron was found, and a hydrogen-like model with a calculated band mass of 0.24 free-electron masses binds it by roughly 0.024 eV. No negative state was found to be stable in the gap.", "Counting from the valence-band top, the study from r²SCAN's energies, in the same gap, has (+1/0) shallow, about 0.024 eV from the conduction-band bottom by a hydrogen-like model.", "At a charge of +1, it has 1 O at 0.99 Å.", "In HSE06 some of the charge is in a band at a charge of 0, so that state is left out.", "These further numbers aren't settled. A state at a charge of 0 isn't counted, since some of the charge is in a band. If it is counted, then by HSE06's own states, at +1 and 0, (+1/0) lies 0.67 eV inside the conduction band. The energy of so spread an electron depends on the cell. At its one k-point, the perfect crystal's lowest empty level lies 0.95 eV above the conduction-band bottom, and the electron gains up to 0.15 eV by exchange with itself.", "A shallow level's depth isn't the hybrid's own, since the model takes its mass and permittivity from the study in r²SCAN. HSE06 often makes so wide a gap too narrow, by a few tenths of an eV or, in the widest, by over 2 eV, so levels may lie further from one edge or both than is given, and one just inside the true gap may be missed."]}, "run_times": {"this_property": ["Our DFT code, r²SCAN single point (12 atoms, 64 k-points): 11 s on 4 vCPUs (AMD EPYC).", "Our DFT code, HSE06 single point (12 atoms, 64 k-points): 28 s on 16 vCPUs (AMD EPYC).", "Our DFT code, r²SCAN single point with band energies (12 atoms, 126 k-points, bands at 4 k-points): 13 s on 4 vCPUs (AMD EPYC).", "Our DFT code, r²SCAN DFPT Γ-point phonons, permittivity and Born charges with their ground state (12 atoms, 96 k-points, further k-points of its own for the field's response): 83 s on 16 vCPUs (AMD EPYC).", "pydefect, finite-size charge corrections, 12 runs: 2 to 6 s each on 4 vCPUs, summing to 37 s.", "Its runs, timed or not, include those on the perfect crystal, and the semilocal search for the defect's structures."]}}